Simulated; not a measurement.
{"fragment": "CCHCHCC", "formula": "C5H2", "face": "β-Mo₂N(001)", "about": "Part of a network of reactions for the thermal atomic layer deposition of Mo2N on itself. The slab was cut from the crystal at rev-vdW-DF2's lattice (a = 4.244, c = 7.987 Å), and is 10.3 Å thick, with its lowest 67% of atoms held and Mo and N outermost. In rev-vdW-DF2 it had the lowest surface energy of 12 endings with the film's own formula, of 8 low-index faces that aren't polar, each in its smallest cell. In rev-vdW-DF2's tests of this slab with Cl, CO and an adatom, a finer k-mesh than the energies' moved an energy of adsorption by up to 0.03 eV (1.3%), a wider cell (where the site was the same) by 0.01 eV (0.4%), and more held layers by 0.01 eV (0.6%), where the percentages are of those energies' mean size. In rev-vdW-DF2 3.5% of the bulk crystal's phonon modes are imaginary, down to 125i cm⁻¹, so it may distort, though this slab didn't. By that functional's static energies this ending would take up more N wherever the film is stable, so a lone fragment here binds to a face that would probably be partly covered. Vibrations are taken on a rigid slab, so by the reduced mass the stretch of a bond to one of its N, other than H's, can be a quarter or more too low. The film is taken to be this form of the crystal, though it may grow in another, or be amorphous.", "method": "Plane-wave PAW DFT. rev-vdW-DF2 made the structures and vibrations, from starts that learned potentials proposed, and r²SCAN+rVV10, optB88-vdW and RPBE are single points on those structures. optB88-vdW is close kin to rev-vdW-DF2, so their agreement shows little, and RPBE has no dispersion, so it binds large fragments too weakly. A star marks what is adsorbed. Each fragment is alone in its cell on a clean face, where a film that grows is crowded and rough. Energies are electronic, with no zero-point energy unless they say so. The slab is Mo72N36, with its lowest 72 atoms held, in a cell of 1.08 nm² by 27.5 Å, with a dipole correction. Its k-mesh is 2×2 shifted for structures and 3×3 shifted for energies, which are extrapolated from a Gaussian smearing of 0.2 eV. Each energy had a search for lower electronic states. rev-vdW-DF2's also tested for a magnet, and the other methods have spin only where it found one. Free molecules and solids were relaxed in rev-vdW-DF2 too, in cells and meshes of their own, and each method has one cutoff for them and the slab. Atoms count as bonded within 1.22 times the sum of their covalent radii plus 0.1 Å, and hollows of different stacking aren't told apart. Wavenumbers are with the slab held still, so by the reduced mass the stretch of a bond to one of its atoms is too low, by up to about half where that atom is much the lighter.", "search": "The learned potential PET-MAD relaxed 112 starts, which were made by docking it at random sites. It then tried 96 changes to the lowest. Another learned potential relaxed 144 more starts. DFT relaxed 2 of the proposed structures.", "known_errors": ["Against 9 binding energies of H, O and small molecules on Ru, Rh and Ir, derived from measurements, the mean absolute error was 0.33 eV (29% of the mean size) in rev-vdW-DF2, 0.49 (43%) in r²SCAN+rVV10, 0.33 (29%) in optB88-vdW and 0.29 (25%) in RPBE. In rev-vdW-DF2, all of them were too strong. RPBE's error is mostly that of NH₃ and two alkanes, which it binds too weakly or not at all. In rev-vdW-DF2, 7 differences between them of over 0.2 eV (0.61 on average) were 25% off, and 100% had the right sign. So rev-vdW-DF2 missed our pass mark (0.2 eV and 25%, with differences under 50% off and 85% right in sign). Trends between faces are barely tested. No measured case had a halogen, a precursor or a large ligand, or was on Mo or a compound.", "A random 75 early fragments were searched again, about three times as hard and from another seed. In rev-vdW-DF2 that found a state over 0.1 eV lower (3% of a mean formation energy) in 6 of them, by at most 0.8 eV. The larger ones among them had had about 50 to 65 starts on PET-MAD, where later ones have 112."], "first_starts_that_became_something_else_on_PET-MAD": {"cyclo[CCCCHCH]*": 2, "CHCCHCC*": 1, "cyclo[CCH(CC)CH]*": 1}, "formation_energy_eV": {"reaction": "5 CH4(g) → CCHCHCC* + 9 H2(g)", "rev-vdW-DF2": 5.24, "r²SCAN+rVV10": 6.03, "optB88-vdW": 5.29, "RPBE": 6.95, "range": "1.71 eV, 29% of their mean size (0.79 eV without RPBE)", "signs": "agree"}, "in_rev-vdW-DF2": {"bonded": "C to 4 Mo (×2); C to 1 Mo", "bonds_to_the_slab_Å": {"C1–Mo(s)": [2.25, 2.27, 2.27, 2.56], "C2–Mo(s)": [2.13], "C7–Mo(s)": [2.23, 2.23, 2.26, 2.38]}, "own_bonds_Å": {"C1–C2": 1.36, "C2–C3": 1.39, "C3–H4": 1.1, "C3–C5": 1.41, "C5–H6": 1.1, "C5–C7": 1.44}, "bader_charge_e": -1.85, "bader_charges_e": {"C1": -0.69, "C2": -0.36, "C3": 0.04, "H4": 0.03, "C5": -0.04, "H6": 0.03, "C7": -0.85}, "work_function_eV": {"clean": 4.15, "with_it": 4.12}, "d_band_centre_of_the_bonded_atoms_when_clean_eV": -0.31, "largest_move_of_a_slab_atom_Å": 0.19, "wavenumbers_cm-1": "71 180 268 314 359 373 424 441 495 525 715 750 869 894 1035 1107 1319 1335 1543 2990 3026", "poses_and_their_eV_above_it_on_the_structures_mesh": [["C to 4 Mo (×2); C to 1 Mo", 0.0], ["C to 4 Mo (×2); C to 2 Mo (×2); C to 1 Mo", 0.45]], "structure_Å": "C1 0.00 0.00 0.88; C2 0.80 0.80 1.63; C3 1.47 1.49 2.64; H4 1.28 1.31 3.70; C5 2.43 2.44 2.23; H6 2.98 2.99 3.00; C7 2.70 2.69 0.83; Mo(s) -1.62 -1.61 -0.26; Mo(s) 1.33 1.33 -0.36; Mo(s) -1.60 1.17 -0.24; Mo(s) 1.16 -1.60 -0.24; Mo(s) 4.21 4.19 -0.23; Mo(s) 4.21 1.43 -0.24; Mo(s) 1.45 4.20 -0.24"}, "run_times": ["a search for a fragment's poses with the learned potential PET-MAD (115 atoms): 813 s on 16 vCPUs (AMD EPYC).", "relaxations with a learned potential, and not DFT (115 atoms): 22 s on one shared H100.", "rev-vdW-DF2 relaxation of a slab, 3 runs (108 to 115 atoms): 56 to 648 s each on 16 vCPUs (AMD EPYC, Intel Xeon).", "rev-vdW-DF2 single point on a slab, with a search for lower electronic states, 3 runs (108 to 115 atoms): 31 to 1,636 s each on 16 vCPUs (AMD EPYC, Intel Xeon).", "r²SCAN+rVV10 single point on a slab, with a search for lower electronic states, 2 runs (108 to 115 atoms): 213 to 227 s each on 16 vCPUs (AMD EPYC).", "optB88-vdW single point on a slab, with a search for lower electronic states, 2 runs (108 to 115 atoms): 95 to 141 s each on 16 vCPUs (AMD EPYC, Intel Xeon).", "RPBE single point on a slab, with a search for lower electronic states, 2 runs (108 to 115 atoms): 86 to 122 s each on 16 vCPUs (AMD EPYC, Intel Xeon).", "rev-vdW-DF2 force constants of an adsorbate by finite differences in the DFT code, 2 runs (115 atoms): 407 to 1,017 s each on 16 vCPUs (AMD EPYC, Intel Xeon)."]}